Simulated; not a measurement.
{"formula": "RbAgZrCl6", "space_group": "P-31c", "property": "electric field gradients and quadrupole couplings", "method": {"name": "r²SCAN+rVV10", "program": "dft", "known_error": "In our tests on 74 crystals, 83 quadrupole couplings of various elements lay typically 10% from the measured ones, and within 25% four times in five, though small ones can be far off."}, "notes": ["The gradients are for atoms at rest. Vzz is the tensor's principal value of largest size. A coupling is the size of eQVzz/h, for the isotope's tabulated quadrupole moment Q (Stone, IAEA, INDC(NDS)-0833, 2021).", "The remaining notes are on the crystal's structure and ground state.", "r²SCAN+rVV10 puts Cu's and Ag's filled d levels too high, so such a compound's gap is typically 1 to 2 eV too narrow, and can close."], "structure": {"cell": {"a": 6.884, "c": 13.499}, "sites": [["Rb", "2b", 0, 0, 0], ["Ag", "2c", "1/3", "2/3", 0.25], ["Zr", "2d", "2/3", "1/3", 0.25], ["Cl", "12i", 0.0286, 0.3892, 0.6424]], "relaxed_in": "r²SCAN+rVV10", "starting_structure": "a calculated one from the Alexandria database"}, "values": {"sites": {"Rb": {"Vzz_1e21_V_per_m2": -0.73, "asymmetry": 0.0, "isotope": "87Rb", "quadrupole_coupling_size_MHz": 2.36, "highest_NQR_line_MHz": 1.18}, "Ag": {"Vzz_1e21_V_per_m2": 1.29, "asymmetry": 0.0}, "Zr": {"Vzz_1e21_V_per_m2": -0.94, "asymmetry": 0.0, "isotope": "91Zr", "quadrupole_coupling_size_MHz": 3.98, "highest_NQR_line_MHz": 1.19}, "Cl": {"Vzz_1e21_V_per_m2": 5.14, "asymmetry": 0.61, "Vzz_axis": "towards a neighbouring Zr", "isotope": "35Cl", "quadrupole_coupling_size_MHz": 10.2, "highest_NQR_line_MHz": 5.38}}}, "ground_state": {"method": "r²SCAN+rVV10", "program": "dft", "energy_above_hull_meV_per_atom": 46, "magnetic_order": "none"}, "notes_on_the_results": {"notes": ["By Löwdin's projections, Cl's p orbital along the axis of Vzz holds 1.76 electrons, and the two across it 1.87 each on average. These counts move charge from anions to cations, so they compare only between sites with like neighbours, and to about 0.03 electron. In our tests an imbalance of under 0.2 electron followed the gradient poorly."]}, "run_times": {"this_property": ["r²SCAN+rVV10 single point with electric field gradients (18 atoms, 75 k-points): 33 s on 4 vCPUs (Intel Xeon).", "r²SCAN+rVV10 single point (18 atoms, 75 k-points): 48 s on 4 vCPUs (Intel Xeon).", "Together these used 5.4 vCPU-minutes."]}}